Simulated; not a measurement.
{"material": "amorphous SiO₂/largely crystalline HfO₂ with an oxide layer of 75% Ca and 25% Ra", "family": "dipole layers between amorphous silica and largely crystalline hafnia", "design": {"dopant": "Ca", "codopant": "Ra", "share": 25}, "added_cations_1e14_per_cm2": {"Ca": 5.44, "Ra": 1.81}, "method": "Learned potentials made this structure. NEP89 quenched the two films, and PET-MAD relaxed them, and then, with every mass set to 25 u, melted the middle of the stack at 5000 K, held it at 3200 K for 4.5 ps, cooled it to 1400 K in 9 ps and then to 100 K, and relaxed it. r²SCAN at 500 eV (PAW, Γ point, dipole correction) then relaxed it for up to 12 steps, towards 0.12 eV/Å. Atoms tagged 0 stayed where the potentials put them, and those tagged 2 moved as one body. The undoped stacks' and crystalline oxides' values were calculated beforehand in the DFT code, with the same PAW files. A threshold shift is the vacuum step of a blank, which is the same stack with a layer of HfO₂, less this stack's.", "check_against_measurements": "This method missed its check: for six elements, differences between mean shifts were 0.32 V off, where 0.25 was allowed and predicting no change gives 0.44. That supports a large change's direction, and not its size. The other quantities are unchecked. No measured shift was compared for Ca. No measured shift was compared for Ra.", "limits": "There is no silicon channel, gate metal or fixed charge, and the layer was put at the interface by hand. The potentials have no explicit long-range electrostatics. PET-MAD's energies favour large dipoles more than r²SCAN's do, so it probably exaggerates differences between layers. The slab's free faces can set its gap. The melt's height is fixed by an assumed volume for each oxide, which the added thickness mostly repeats.", "note": "This is one small glass. Its step scatters from glass to glass by 0.6 to 1.2 V, depending on the layer, so only the mean of many is a prediction. A state's shares are as the DFT code divides it among the atoms, and another division would give other shares.", "zero_of_the_shifts": "The blank only adds HfO₂ to HfO₂, which should shift nothing, yet its vacuum step lies 0.26 ± 0.05 V from that of the stack with no layer, for an unknown cause. So the zero of these shifts is unsure by about that much, and those from the blank were mostly more negative than the measured ones.", "threshold_shift_of_all_cells_V": {"mean": -1.107, "standard_error": 0.083, "cells": 127, "mean_from_the_stack_with_no_layer": -0.846}, "r2SCAN": {"vacuum_step_hafnia_less_silica_eV": -0.532, "slab_gap_eV": 4.052, "highest_filled_state_shares": {"O": 0.94, "Si": 0.0, "Hf": 0.05, "Ca": 0.0, "Ra": 0.01}, "lowest_empty_state_shares": {"O": 0.39, "Si": 0.0, "Hf": 0.6, "Ca": 0.0, "Ra": 0.0}, "threshold_shift_V": -0.015, "largest_force_left_eV_per_angstrom": 0.028, "dopants": {"Ca": {"effective_coordination_number": 5.3, "oxygen_bond_angstrom": 2.368, "share_of_its_oxygens_on_Si": 0.54, "share_of_its_oxygens_on_Hf": 0.62}, "Ra": {"effective_coordination_number": 7.55, "oxygen_bond_angstrom": 2.865, "share_of_its_oxygens_on_Si": 0.24, "share_of_its_oxygens_on_Hf": 0.94}}, "Si_O_Si_bridges": 41, "oxygens_on_one_Si": 14, "O_O_bonds": 0}, "structure_from_the_learned_potentials": {"cell_angstrom": [10.5, 10.5, 29.0], "elements": "O O Si Si O O O O O Si O O O Si Si Si O O Si O Si O O Si O Si O Si O O O O O O O Si Si O Si O Si Si Si O O O Si Si O Si O O O O Si O O Si O O O O O O Si O O O O O Si O Hf O O O O Hf Hf Hf O O O O O Hf O Hf O Hf O O O O Hf Hf O O Hf O O O Hf Hf Hf O O O O Hf O O Hf O O Hf Hf O O O O O O O O Hf O Hf O O O O Hf O O O Hf Hf O Hf O O Hf O Ca O O Ra Ca O O O Ra O Ca Ca O Ca Ca O", "tags": "0101110001010011111010110011101101100000001000010100000110111011010100112212122211112121211122221212111212221122211211221221111211121221222112121111111111111111", "positions_angstrom": [[4.548, 9.423, 6.326], [9.812, 3.66, 9.366], [1.286, 8.733, 8.935], [1.427, 1.073, 9.995], [0.47, 2.098, 16.666], [7.492, 8.127, 14.849], [8.358, 1.677, 8.496], [8.595, 7.397, 7.79], [8.01, 4.345, 7.602], [3.891, 6.68, 10.223], [7.079, 8.586, 5.837], [5.408, 7.198, 15.72], [4.397, 6.359, 8.713], [4.321, 5.8, 7.217], [6.106, 7.034, 12.09], [0.505, 1.739, 15.076], [8.862, 8.57, 10.117], [5.439, 7.919, 13.26], [9.656, 4.632, 10.669], [0.946, 1.65, 8.478], [9.346, 7.304, 9.198], [2.76, 8.645, 8.248], [5.825, 1.161, 9.693], [4.642, 4.341, 11.824], [8.089, 6.135, 5.61], [7.242, 4.876, 6.257], [0.332, 8.088, 14.61], [4.411, 1.999, 9.815], [8.115, 10.447, 16.314], [6.336, 0.711, 5.354], [5.203, 7.442, 10.806], [2.429, 7.365, 10.663], [6.229, 2.314, 7.394], [2.679, 9.067, 14.107], [0.009, 7.677, 11.853], [0.662, 1.818, 6.868], [0.393, 9.435, 6.261], [3.767, 2.085, 8.328], [6.037, 2.273, 5.796], [2.039, 2.406, 6.292], [8.977, 3.139, 8.065], [6.831, 1.205, 8.394], [5.894, 8.42, 14.728], [0.237, 0.528, 5.962], [6.647, 10.227, 7.773], [4.456, 2.57, 5.655], [3.451, 2.866, 6.911], [8.97, 8.331, 11.734], [1.895, 8.942, 5.819], [1.274, 6.643, 11.686], [9.952, 2.892, 6.783], [6.951, 3.549, 5.285], [3.434, 4.455, 7.193], [9.718, 8.455, 5.667], [8.378, 7.651, 6.202], [4.988, 3.285, 10.615], [3.013, 1.439, 10.518], [3.227, 8.516, 6.674], [9.032, 9.626, 12.671], [0.673, 5.166, 11.252], [5.5, 9.928, 15.129], [3.613, 6.975, 6.346], [1.926, 6.578, 13.184], [3.611, 5.315, 11.033], [6.135, 9.835, 6.276], [8.964, 5.97, 10.024], [0.512, 7.299, 9.112], [7.704, 7.326, 12.08], [0.296, 9.447, 7.874], [5.799, 5.492, 6.651], [1.911, 7.708, 14.45], [1.365, 9.904, 10.094], [1.459, 0.096, 22.186], [5.294, 8.85, 21.706], [6.591, 8.287, 17.884], [0.09, 0.099, 23.658], [5.625, 5.173, 17.364], [9.296, 1.845, 23.286], [1.458, 7.096, 22.184], [9.296, 8.844, 23.288], [10.173, 0.399, 14.619], [3.047, 1.862, 17.993], [9.312, 0.586, 19.0], [7.872, 5.707, 18.568], [5.339, 7.099, 23.664], [7.38, 6.687, 16.67], [8.151, 0.095, 23.714], [5.911, 5.326, 19.424], [2.571, 1.846, 21.902], [9.214, 4.783, 19.758], [4.568, 3.527, 19.383], [1.609, 0.424, 20.099], [0.091, 7.098, 23.659], [8.15, 3.596, 23.713], [4.043, 8.844, 23.29], [6.707, 7.096, 22.191], [6.556, 7.163, 20.186], [0.043, 5.351, 21.701], [5.49, 8.819, 19.387], [7.819, 1.846, 21.902], [1.108, 10.033, 17.817], [9.45, 2.994, 19.034], [6.625, 1.142, 15.735], [1.458, 3.596, 22.185], [4.004, 6.644, 17.074], [8.15, 7.095, 23.715], [5.339, 0.098, 23.663], [7.82, 5.347, 21.901], [10.458, 2.989, 14.172], [3.468, 1.847, 19.943], [7.821, 8.845, 21.902], [5.339, 3.598, 23.665], [4.043, 5.345, 23.291], [3.048, 4.786, 17.192], [1.734, 3.152, 19.998], [4.044, 1.844, 23.291], [7.689, 1.74, 19.273], [7.135, 3.661, 20.11], [0.044, 8.85, 21.702], [5.293, 5.35, 21.707], [0.108, 5.512, 18.716], [0.09, 3.597, 23.657], [2.898, 3.596, 23.713], [4.03, 10.343, 19.731], [1.599, 7.518, 19.954], [4.394, 3.279, 17.309], [1.976, 1.414, 14.437], [6.708, 0.095, 22.191], [6.746, 10.496, 19.98], [6.634, 2.075, 17.646], [3.993, 3.65, 13.06], [2.899, 0.095, 23.713], [9.18, 9.142, 15.294], [0.043, 1.85, 21.7], [2.572, 8.846, 21.898], [3.788, 8.616, 17.829], [9.295, 5.346, 23.287], [6.707, 3.596, 22.191], [5.292, 1.851, 21.707], [0.54, 1.513, 18.618], [9.161, 7.69, 16.754], [2.898, 7.095, 23.712], [2.321, 9.207, 19.137], [2.571, 5.346, 21.9], [1.04, 10.033, 12.883], [0.612, 1.518, 11.33], [8.099, 5.317, 15.491], [9.25, 8.534, 19.227], [9.057, 1.634, 12.698], [4.748, 2.027, 15.826], [4.269, 6.528, 19.141], [2.443, 6.958, 15.781], [0.17, 5.17, 16.114], [7.39, 2.067, 14.214], [2.271, 5.308, 19.419], [7.528, 4.248, 13.688], [8.862, 3.902, 11.843], [1.892, 3.027, 12.764], [3.298, 0.152, 15.784], [5.929, 5.372, 12.256]]}, "structure_after_r2SCAN": {"cell_angstrom": [10.5, 10.5, 29.0], "elements": "O O Si Si O O O O O Si O O O Si Si Si O O Si O Si O O Si O Si O Si O O O O O O O Si Si O Si O Si Si Si O O O Si Si O Si O O O O Si O O Si O O O O O O Si O O O O O Si O Hf O O O O Hf Hf Hf O O O O O Hf O Hf O Hf O O O O Hf Hf O O Hf O O O Hf Hf Hf O O O O Hf O O Hf O O Hf Hf O O O O O O O O Hf O Hf O O O O Hf O O O Hf Hf O Hf O O Hf O Ca O O Ra Ca O O O Ra O Ca Ca O Ca Ca O", "tags": "0101110001010011111010110011101101100000001000010100000110111011010100112212122211112121211122221212111212221122211211221221111211121221222112121111111111111111", "positions_angstrom": [[4.548, 9.423, 6.326], [9.834, 3.658, 9.336], [1.286, 8.733, 8.935], [1.45, 1.074, 9.977], [0.678, 2.082, 16.494], [7.581, 8.102, 14.666], [8.358, 1.677, 8.496], [8.595, 7.397, 7.79], [8.01, 4.345, 7.602], [3.89, 6.717, 10.205], [7.079, 8.586, 5.837], [5.529, 7.086, 15.514], [4.397, 6.359, 8.713], [4.321, 5.8, 7.217], [6.146, 7.076, 11.971], [0.69, 1.706, 14.922], [8.917, 8.602, 10.092], [5.484, 7.961, 13.126], [9.681, 4.631, 10.638], [0.946, 1.65, 8.478], [9.354, 7.306, 9.196], [2.76, 8.645, 8.248], [5.828, 1.157, 9.69], [4.703, 4.387, 11.739], [8.089, 6.135, 5.61], [7.242, 4.876, 6.257], [0.522, 8.206, 14.432], [4.429, 2.012, 9.801], [8.234, 10.408, 16.118], [6.336, 0.711, 5.354], [5.214, 7.499, 10.713], [2.426, 7.385, 10.619], [6.229, 2.314, 7.394], [2.908, 8.992, 13.966], [0.015, 7.602, 11.804], [0.662, 1.818, 6.868], [0.393, 9.435, 6.261], [3.767, 2.085, 8.328], [6.037, 2.273, 5.796], [2.039, 2.406, 6.292], [8.977, 3.139, 8.065], [6.831, 1.205, 8.394], [5.983, 8.375, 14.605], [0.237, 0.528, 5.962], [6.647, 10.227, 7.773], [4.456, 2.57, 5.655], [3.451, 2.866, 6.911], [9.02, 8.316, 11.706], [1.895, 8.942, 5.819], [1.296, 6.609, 11.637], [9.952, 2.892, 6.783], [6.951, 3.549, 5.285], [3.434, 4.455, 7.193], [9.718, 8.455, 5.667], [8.378, 7.651, 6.202], [5.01, 3.344, 10.506], [3.038, 1.463, 10.517], [3.227, 8.516, 6.674], [9.093, 9.571, 12.684], [0.709, 5.14, 11.169], [5.59, 9.864, 15.051], [3.613, 6.975, 6.346], [1.984, 6.522, 13.108], [3.617, 5.349, 11.017], [6.135, 9.835, 6.276], [8.973, 5.958, 9.984], [0.512, 7.299, 9.112], [7.738, 7.329, 11.965], [0.296, 9.447, 7.874], [5.799, 5.492, 6.651], [2.06, 7.696, 14.335], [1.4, 9.91, 10.078], [1.609, -0.057, 21.91], [5.444, 8.697, 21.431], [6.735, 8.19, 17.634], [0.24, -0.054, 23.383], [5.762, 5.044, 17.12], [9.446, 1.692, 23.01], [1.608, 6.943, 21.909], [9.446, 8.691, 23.013], [10.284, 0.428, 14.47], [3.283, 1.693, 17.731], [9.479, 0.45, 18.746], [8.026, 5.587, 18.305], [5.489, 6.946, 23.389], [7.547, 6.604, 16.439], [8.301, -0.058, 23.438], [6.062, 5.181, 19.168], [2.721, 1.693, 21.626], [9.364, 4.655, 19.481], [4.689, 3.425, 19.154], [1.765, 0.278, 19.841], [0.241, 6.945, 23.384], [8.3, 3.443, 23.437], [4.193, 8.691, 23.014], [6.857, 6.943, 21.915], [6.713, 7.021, 19.92], [0.194, 5.198, 21.426], [5.633, 8.678, 19.132], [7.969, 1.693, 21.627], [1.355, 9.964, 17.512], [9.589, 2.86, 18.792], [6.727, 1.072, 15.549], [1.608, 3.443, 21.909], [4.138, 6.511, 16.854], [8.3, 6.942, 23.44], [5.489, -0.056, 23.388], [7.97, 5.194, 21.626], [10.707, 2.972, 14.012], [3.648, 1.7, 19.678], [7.971, 8.692, 21.627], [5.489, 3.444, 23.389], [4.193, 5.192, 23.015], [3.178, 4.661, 16.932], [1.873, 2.98, 19.71], [4.194, 1.691, 23.016], [7.856, 1.592, 19.022], [7.269, 3.51, 19.842], [0.194, 8.697, 21.426], [5.443, 5.197, 21.432], [0.261, 5.373, 18.478], [0.24, 3.444, 23.382], [3.048, 3.444, 23.437], [4.183, 10.206, 19.495], [1.755, 7.371, 19.672], [4.553, 3.184, 17.063], [2.137, 1.301, 14.266], [6.858, -0.058, 21.916], [6.906, 10.365, 19.721], [6.727, 1.981, 17.438], [4.155, 3.663, 13.001], [3.049, -0.058, 23.438], [9.28, 9.119, 15.084], [0.194, 1.698, 21.424], [2.722, 8.693, 21.623], [3.961, 8.491, 17.612], [9.445, 5.192, 23.011], [6.857, 3.443, 21.915], [5.442, 1.698, 21.431], [0.683, 1.406, 18.417], [9.307, 7.607, 16.48], [3.048, 6.942, 23.436], [2.466, 9.073, 18.872], [2.721, 5.193, 21.625], [1.225, 10.016, 12.866], [0.646, 1.538, 11.286], [8.2, 5.246, 15.235], [9.357, 8.386, 19.004], [9.198, 1.64, 12.652], [4.873, 1.982, 15.552], [4.418, 6.385, 18.9], [2.536, 6.918, 15.659], [0.334, 5.107, 15.832], [7.498, 2.019, 14.052], [2.408, 5.15, 19.146], [7.438, 4.185, 13.557], [8.878, 3.903, 11.797], [2.068, 2.955, 12.652], [3.406, 0.085, 15.74], [5.979, 5.418, 12.102]]}, "run_times": ["melt and quench of 2 cells with the learned potential PET-MAD, 64 runs (160 atoms): 3,443 to 6,582 s each on 4 vCPUs (AMD EPYC, Intel Xeon).", "r²SCAN relaxation, 127 runs (160 atoms): 231 to 2,718 s each on 16 vCPUs (AMD EPYC, Intel Xeon).", "HSE06 single point, 4 runs (160 atoms): 812 to 946 s each on 16 vCPUs (Intel Xeon)."]}